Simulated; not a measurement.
{"formula": "MgCdS2", "space_group": "P3m1", "property": "Seebeck coefficient against doping and temperature", "of": {"carriers": "holes"}, "method": {"name": "Boltzmann equation at a constant relaxation time, on HSE06's bands with spin–orbit coupling, as our own script fitted them to its levels and r²SCAN's", "program": "The DFT code and BoltzTraP2 26.3.1", "known_error": "In our only tests with gaps over 1 eV in r²SCAN, on three oxides and TiCoSb, whose gaps reach 2.2 eV, it fell short of all 14 measured coefficients, typically by a third."}, "notes": ["BoltzTraP2 interpolated the bands from 127 k-points that symmetry leaves distinct, and misses further points near the edges by about 1 meV.", "Each mass is that of one parabolic band with as many holes and the same conductivity or Seebeck coefficient.", "The values without an axis are for grains of all orientations side by side.", "While one sign of carrier conducts, the coefficient depends on how the relaxation time changes with energy, and not on its length. The second set of values has scattering in proportion to the density of states, which in doped crystals missed measurements by more, nearly always falling short, and sometimes had the wrong sign.", "Doping only moves the Fermi level in the static crystal's bands, which is crude at 10²¹ per cm³. Phonon drag and polarons are left out, and whether the crystal can be so doped or so heated isn't calculated.", "The remaining notes are on the crystal's structure and ground state.", "The gap in r²SCAN is typically 20 to 30% too narrow, by our tests."], "caution": "Some of these results are doubtful; see the notes after them.", "structure": {"cell": {"a": 4.093, "c": 6.627}, "sites": [["Mg", "1a", 0, 0, 0], ["Cd", "1b", "1/3", "2/3", 0.4938], ["S", "1a", 0, 0, 0.6296], ["S", "1b", "1/3", "2/3", 0.1094]], "relaxed_in": "r²SCAN", "starting_structure": "a calculated one from the Open Quantum Materials Database"}, "values": {"net_doping_per_cm3": [1e+18, 1e+19, 1e+20, 1e+21], "seebeck_coefficient_microvolt_per_K": {"300 K": [580, 384, 207, 67], "600 K": [687, 489, 294, 120], "900 K": [740, 542, 345, 161]}, "seebeck_coefficient_with_scattering_by_density_of_states_microvolt_per_K": {"300 K": [473, 282, 131, 47], "600 K": [610, 413, 227, 85], "900 K": [677, 480, 286, 119]}, "seebeck_coefficient_by_axis_microvolt_per_K": {"a": {"300 K": [581, 386, 209, 68], "600 K": [688, 490, 296, 119], "900 K": [739, 540, 344, 157]}, "c": {"300 K": [569, 372, 186, 55], "600 K": [671, 474, 281, 137], "900 K": [754, 557, 362, 200]}}, "conductivity_over_relaxation_time_1e18_per_ohm_m_s": {"300 K": [0.022, 0.22, 2.1, 20], "600 K": [0.021, 0.21, 2.1, 20], "900 K": [0.02, 0.2, 2.0, 19]}, "conductivity_over_relaxation_time_by_axis_1e18_per_ohm_m_s": {"a": {"300 K": [0.029, 0.29, 2.9, 28], "600 K": [0.028, 0.28, 2.8, 27], "900 K": [0.027, 0.27, 2.7, 26]}, "c": {"300 K": [0.0069, 0.069, 0.66, 4.3], "600 K": [0.0057, 0.056, 0.55, 4.6], "900 K": [0.0053, 0.053, 0.53, 5.2]}}, "fermi_level_below_the_valence_band_top_eV": {"300 K": [-0.1, -0.04, 0.03, 0.17], "600 K": [-0.27, -0.15, -0.02, 0.15], "900 K": [-0.46, -0.28, -0.1, 0.13]}, "conductivity_mass_in_electron_masses": {"300 K": [1.3, 1.3, 1.3, 1.4], "600 K": [1.4, 1.4, 1.4, 1.4], "900 K": [1.4, 1.4, 1.4, 1.5]}, "seebeck_mass_in_electron_masses": {"300 K": [2.0, 2.0, 2.2, 2.3], "600 K": [2.2, 2.2, 2.3, 2.3], "900 K": [2.3, 2.3, 2.3, 2.3]}, "highest_power_factor_over_relaxation_time_1e10_W_per_m_K2_s": {"300 K": 11, "600 K": 29, "900 K": 49}, "doping_at_that_power_factor_per_cm3": {"300 K": 4e+20, "600 K": 7e+20, "900 K": 1e+21}, "seebeck_coefficient_at_that_power_factor_microvolt_per_K": {"300 K": 121, "600 K": 146, "900 K": 161}, "gap_of_these_bands_eV": 3.0}, "ground_state": {"method": "r²SCAN", "program": "dft", "energy_above_hull_meV_per_atom": 16, "magnetic_order": "none"}, "notes_on_the_results": {"notes": ["The bands are r²SCAN's, corrected by a fit to HSE06's own levels at 60 k-points. Near the edges the fit misses a point that is left out of it by about 1 meV, on average.", "The bands have a gap of 3.00 eV, against a gap of 2.48 eV in r²SCAN with spin–orbit coupling.", "Within 0.3 eV of their top, the valence bands have maxima at Γ (one valley), at Γ (one valley, 0.04 eV lower) and at Γ (one valley, 0.25 eV lower).", "The highest power factor is sought among the dopings of 10¹⁷ to 10²¹ per cm³ that give the coefficient the carriers' own sign, and leave the Fermi level within 0.5 eV of the gap. At 900 K it is still rising at one of those limits."]}, "run_times": {"this_property": ["r²SCAN+SOC single point with band energies, 4 runs (4 atoms, 144 k-points): from 9 s (bands at 12 k-points) to 23 s (bands at 47 k-points) on 4 vCPUs, summing to 61 s.", "Gaussian-process model of a hybrid's correction to the bands, 3 runs: 1 to 2 s each on 4 vCPUs (AMD EPYC), summing to 5 s.", "HSE06+SOC single point with band energies, 2 runs (4 atoms, 75 k-points, light settings): 54 s (bands at 20 k-points) and 72 s (bands at 28 k-points) on 16 vCPUs (AMD EPYC).", "BoltzTraP2, band interpolation and Boltzmann transport (4 atoms, 12 bands, 127 irreducible k-points): 6 s on 4 vCPUs (AMD EPYC).", "BoltzTraP2, band interpolation and search for valleys (4 atoms, 12 bands, 127 irreducible k-points): 3 s on 4 vCPUs (AMD EPYC).", "Together these used 39 vCPU-minutes."]}}